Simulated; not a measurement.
{"formula": "LaCu3S3", "space_group": "R-3", "property": "relaxed structure and formation energy", "method": {"name": "r²SCAN", "program": "dft", "known_error": "On compounds other than oxides and halides in our tests, it missed measured formation enthalpies by 0.06 eV per atom and volumes by 1.6% on average. Its competing phases and elements may have used one too. Put on one zero, their energies agreed within 0.13 meV per atom in nine of ten, but about one magnetic run in fifty ended in another state."}, "notes": ["A learned potential took the relaxation's first steps, and DFT finished it. No distortion of lower symmetry was looked for, except any that an order of spins or orbitals brings, so the crystal may be unstable against one.", "The hull is built from a list of measured and predicted phases of these elements, in the same method. Most of those were relaxed by a learned potential and then loosely by DFT, which in a few left the potential's cell as it was.", "In our tests the cohesive energies of 22 transition metals missed by 0.4 eV per atom on average, and a compound carries its elements' errors in proportion.", "The formation energy is relative to double hcp La, fcc Cu and orthorhombic S₈.", "r²SCAN puts Cu's and Ag's filled d levels too high, so such a compound's gap is typically 0.6 to 1.1 eV too narrow, and can close."], "structure": {"cell": {"a": 6.753, "c": 20.017}, "sites": [["La", "6c", 0, 0, 0.1665], ["Cu", "18f", -0.0002, 0.3397, 0.6244], ["S", "18f", 0.0004, 0.3307, 0.4106]], "relaxed_in": "r²SCAN", "before_relaxation": {"source": "a calculated one, made by putting other elements into a structure from the Materials Project or the Crystallography Open Database and relaxing it with the learned potential PET-OMat", "space_group": "R-3", "cell": {"a": 6.774, "c": 19.927}, "sites": [["La", "6c", 0, 0, 0.1665], ["Cu", "18f", 0.0003, 0.3414, 0.6235], ["S", "18f", 0.0008, 0.3294, 0.4112]]}}, "values": {"formation_energy_eV_per_atom": -1.032, "energy_above_hull_meV_per_atom": 38, "cohesive_energy_eV_per_atom": 4.53, "band_gap_eV": 1.41, "gap_is_direct": false, "least_direct_gap_eV": 1.68, "density_g_per_cm3": 5.37, "volume_Å3_per_atom": 18.82, "magnetic_order": "none", "dimensions_of_bonding": 3, "is_polar": false, "nearest_neighbours_Å": {"Cu–S": 2.33, "La–S": 2.88}, "neighbours": {"La": "6 S at 2.88 Å, 6 Cu at 3.34 Å and 3 La at 3.90 Å [LaS₆ octahedron, angles 85 to 95°]", "Cu": "4 S (1 at 2.33, 2 at 2.37 and 1 at 2.39 Å), 3 Cu (2 at 2.80 and 1 at 2.85 Å) and 2 La at 3.34 Å [CuS₄ tetrahedron, angles 106 to 113°]", "S": "4 Cu (1 at 2.33, 2 at 2.37 and 1 at 2.39 Å) and 2 La at 2.88 Å"}, "lowest_mixture_of_other_formulas": [{"formula": "LaCuS2", "space_group": "Pnma", "share_of_atoms": 0.571, "formation_energy_eV_per_atom": -1.706, "structure_is_from": "our own calculations"}, {"formula": "Cu3S2", "space_group": "P-42_1m", "share_of_atoms": 0.357, "formation_energy_eV_per_atom": -0.267, "structure_is_by_analogy": true}, {"formula": "Cu", "share_of_atoms": 0.071}], "energy_above_that_mixture_meV_per_atom": 38}, "notes_on_the_results": {"notes": ["Through its 6 S, La shares edges with 3 La and 6 Cu, and corners with 12 Cu. Through its 4 S, Cu shares edges with 2 La and 3 Cu, and corners with 4 La and 6 Cu (Cu–S–Cu 110 to 114°).", "Another structure of this formula, one built by analogy with a form of ErCu₃S₃, in space group P-31m, is level with the crystal, and has nearly the same volume.", "The relaxed crystal is itself among the listed phases, one built by analogy with a form of GdCu₃S₃.", "No moments survive from a start with parallel spins.", "The band gap is indirect, from Γ to the zone-boundary point k = (0.5, 0, 0.5). The least direct gap lies at Γ. Here k is in the reciprocal axes of the conventional cell."]}, "run_times": {"relaxation_and_ground_state": ["The learned potential PET-MAD, first guess at the structure, which DFT may not use (14 atoms): 13 s on 4 vCPUs (Intel Xeon).", "r²SCAN single point, 2 runs (14 atoms): 13 s (50 k-points, spin-polarised) and 20 s (196 k-points) on 4 vCPUs (AMD EPYC).", "r²SCAN relaxation (14 atoms, 50 k-points, 5 steps): 8 s on 16 vCPUs (AMD EPYC).", "r²SCAN single point with band energies, 3 runs (14 atoms, 50 k-points): from 12 s (bands at 13 k-points) to 17 s (bands at 37 k-points) on 4 vCPUs (AMD EPYC), summing to 42 s.", "Together these used 8.0 vCPU-minutes."]}}